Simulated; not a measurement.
{"material": "amorphous Nb₀.₇Ga₀.₃O₂.₂ on Si", "family": "amorphous insulators on silicon, germanium and other cubic channels", "design": {"channel": "Si", "host": "Nb", "guest": "Ga", "share": 0.3, "nitrogen": 0}, "what": "one periodic stack of amorphous Nb₀.₇Ga₀.₃O₂.₂ and Si(001), with two interfaces", "formula": "Ga11Nb25O95Si88", "method": "A stack is periodic, with two abrupt interfaces on Si(001), and has no native oxide, interlayer, hydrogen or fixed charge. The insulator has just enough extra anions to take the electrons of the faces' cut bonds. The insulator was melted and quenched between the faces by the learned potential PET-MAD, with every mass set to 25 u, under restraints that keep the channel whole, its back bonds free of anions, the anions apart and the film unpolarised. Then r²SCAN relaxed it for up to about eight steps at one k-point, with the channel's inner planes held, and lined up the two sides by the potentials at their atoms. The insulator's edges are medians over 6 cells of the glass alone, which PET-MAD quenched and r²SCAN relaxed. They are from PBE0 with 1/ε∞ of exact exchange, in one snapshot of PET-MAD's zero-point and 300 K vibrations. The channel's edges are HSE06's at r²SCAN's lattice, with the valence edge raised as spin–orbit coupling raises r²SCAN's. The code is our DFT code, but for the channel's lattice and spin–orbit shift and the glass's ε∞, which are VASP's.", "check_against_measurements": {"summary": "This method failed its check, against internal photoemission from one group on 12 channels and photoemission from seven groups on silicon. Between channels, a change in the insulator's conduction edge over the channel's valence edge was 0.68 eV off (root mean square), where 0.5 was allowed and predicting no change gives 0.70. A change of insulator was 0.69 eV off for electrons, against 0.64, and 0.87 for holes, against 0.92. Without silica, both were about twice as far off as predicting no change. Against internal photoemission, the conduction edges of insulators other than silica lay 0.5 eV too low on silicon, on average, and 0.5 eV too high on germanium. Barriers for holes were 0.7 eV too high on average, and Al₂O₃'s and HfO₂'s on silicon 0.9 to 2.3 eV too high. Nine of the alloy channels weren't compared, SiGe among them. The channel's gap, which the barrier for electrons subtracts, is unchecked, as are the density, the permittivity and the bonds.", "properties": {}}, "caveats": ["The potential feels no long-range field, and it sets where the ions near the interface end up, and so the interface's dipole. Melting eight pairs again in r²SCAN moved their mean barriers by up to 0.7 eV, and the standard errors leave that out.", "A stack has a gap if r²SCAN gives it over 0.3 eV at its one k-point. The others are averaged in, and the mean is unsound if they are the majority.", "By our own rule, a cell is partly crystallised if its cations' strongest Bragg peak is over half a perfect crystal's. Glassy ones have 0.15 to 0.4 of it, and some lie between.", "The hybrid's gaps of these glasses can miss those of real films by about 2 eV either way. Silica's is 9.9 eV against a measured 8.9 (Afanas'ev and Stesmans, 2000)."], "this_stack": {"electron_barrier_ev": 0.413, "hole_barrier_ev": 4.137, "r2scan_gap_at_one_k_point_ev": 0.023}, "mean_of_all_stacks": {"electron_barrier_ev": 0.532, "hole_barrier_ev": 4.018, "percent_with_a_gap": 50.0}, "partly_crystallised": false, "strongest_bragg_peak_of_the_cations": 0.313, "mean_atom_of_the_channel_faces": {"bonds_to_insulator_anions": 2.062, "bonds_to_insulator_cations": 0.0, "bonds_along_the_face": 0.0, "share_with_under_four_bonds": 0.0}, "largest_force_left_ev_angstrom": 0.073, "quench_ps": 13.8, "structure_from_learned_potential": {"lattice_angstrom": [[10.88, 0.0, 0.0], [0.0, 10.88, 0.0], [0.0, 0.0, 32.89]], "sites_fractional": [["Si", 0.9859, 0.9996, 0.4209], ["Si", 0.2743, 0.2665, 0.4139], ["Si", 0.9829, 0.4746, 0.4126], ["Si", 0.2646, 0.7776, 0.4104], ["Si", 0.4787, 0.9767, 0.408], ["Si", 0.7718, 0.2776, 0.4142], ["Si", 0.4689, 0.484, 0.4149], ["Si", 0.8038, 0.7819, 0.4275], ["Si", 0.1295, 0.3723, 0.3724], ["Si", 0.3768, 0.1286, 0.37], ["Si", 0.1165, 0.8854, 0.3738], ["Si", 0.3705, 0.6273, 0.3719], ["Si", 0.6229, 0.3825, 0.3748], ["Si", 0.8804, 0.1324, 0.3745], ["Si", 0.6365, 0.8671, 0.3745], ["Si", 0.8745, 0.6318, 0.3764], ["Si", 0.0025, 0.251, 0.3309], ["Si", 0.2471, 0.0024, 0.3309], ["Si", 0.0002, 0.7513, 0.3322], ["Si", 0.248, 0.5013, 0.3307], ["Si", 0.505, 0.2534, 0.3309], ["Si", 0.7512, 0.0028, 0.3328], ["Si", 0.5044, 0.7512, 0.3317], ["Si", 0.7498, 0.5063, 0.3328], ["Si", 0.125, 0.125, 0.2894], ["Si", 0.375, 0.375, 0.2894], ["Si", 0.125, 0.625, 0.2894], ["Si", 0.375, 0.875, 0.2894], ["Si", 0.625, 0.125, 0.2894], ["Si", 0.875, 0.375, 0.2894], ["Si", 0.625, 0.625, 0.2894], ["Si", 0.875, 0.875, 0.2894], ["Si", 0.0, 0.0, 0.2481], ["Si", 0.25, 0.25, 0.2481], ["Si", 0.0, 0.5, 0.2481], ["Si", 0.25, 0.75, 0.2481], ["Si", 0.5, 0.0, 0.2481], ["Si", 0.75, 0.25, 0.2481], ["Si", 0.5, 0.5, 0.2481], ["Si", 0.75, 0.75, 0.2481], ["Si", 0.125, 0.375, 0.2067], ["Si", 0.375, 0.125, 0.2067], ["Si", 0.125, 0.875, 0.2067], ["Si", 0.375, 0.625, 0.2067], ["Si", 0.625, 0.375, 0.2067], ["Si", 0.875, 0.125, 0.2067], ["Si", 0.625, 0.875, 0.2067], ["Si", 0.875, 0.625, 0.2067], ["Si", 0.0, 0.25, 0.1654], ["Si", 0.25, 0.0, 0.1654], ["Si", 0.0, 0.75, 0.1654], ["Si", 0.25, 0.5, 0.1654], ["Si", 0.5, 0.25, 0.1654], ["Si", 0.75, 0.0, 0.1654], ["Si", 0.5, 0.75, 0.1654], ["Si", 0.75, 0.5, 0.1654], ["Si", 0.125, 0.125, 0.124], ["Si", 0.375, 0.375, 0.124], ["Si", 0.125, 0.625, 0.124], ["Si", 0.375, 0.875, 0.124], ["Si", 0.625, 0.125, 0.124], ["Si", 0.875, 0.375, 0.124], ["Si", 0.625, 0.625, 0.124], ["Si", 0.875, 0.875, 0.124], ["Si", 0.0035, 0.9996, 0.0811], ["Si", 0.2439, 0.2499, 0.0815], ["Si", 0.001, 0.5009, 0.0814], ["Si", 0.2516, 0.7481, 0.0822], ["Si", 0.4977, 0.0049, 0.0825], ["Si", 0.7544, 0.2407, 0.0825], ["Si", 0.505, 0.4968, 0.0837], ["Si", 0.7523, 0.7471, 0.0823], ["Si", 0.1234, 0.3775, 0.0382], ["Si", 0.361, 0.1173, 0.0399], ["Si", 0.1241, 0.8684, 0.0395], ["Si", 0.3874, 0.6272, 0.0432], ["Si", 0.6233, 0.3619, 0.0436], ["Si", 0.8801, 0.1221, 0.0379], ["Si", 0.6315, 0.8824, 0.044], ["Si", 0.8746, 0.6214, 0.0386], ["Si", 0.9761, 0.272, 0.9958], ["Si", 0.267, 0.9609, 0.9947], ["Si", 0.9866, 0.7628, 0.9964], ["Si", 0.2792, 0.4897, 0.0026], ["Si", 0.4687, 0.2671, 0.0036], ["Si", 0.7768, 0.9704, 0.9985], ["Si", 0.4953, 0.7745, 0.0034], ["Si", 0.7604, 0.4687, 0.003], ["O", 0.694, 0.7565, 0.4615], ["O", 0.9366, 0.2769, 0.8712], ["O", 0.51, 0.5552, 0.4575], ["Nb", 0.0656, 0.1263, 0.7465], ["O", 0.8477, 0.8293, 0.7277], ["O", 0.1179, 0.1441, 0.6336], ["O", 0.5001, 0.846, 0.6911], ["O", 0.3736, 0.0955, 0.6924], ["Nb", 0.3856, 0.1345, 0.9191], ["O", 0.0605, 0.088, 0.5477], ["O", 0.8146, 0.9517, 0.8131], ["O", 0.6644, 0.0477, 0.6786], ["Nb", 0.6444, 0.9739, 0.903], ["O", 0.2145, 0.144, 0.782], ["Nb", 0.294, 0.5176, 0.6207], ["O", 0.0466, 0.0253, 0.4645], ["O", 0.5914, 0.5839, 0.8831], ["O", 0.2442, 0.5624, 0.9618], ["O", 0.9346, 0.8806, 0.5756], ["O", 0.4777, 0.5273, 0.81], ["O", 0.4264, 0.7705, 0.83], ["O", 0.6332, 0.5803, 0.6852], ["O", 0.438, 0.8078, 0.4962], ["O", 0.2119, 0.8698, 0.8098], ["O", 0.6804, 0.7774, 0.6217], ["Nb", 0.8087, 0.1448, 0.667], ["O", 0.0197, 0.2254, 0.9517], ["Nb", 0.5564, 0.695, 0.4891], ["O", 0.32, 0.6823, 0.8989], ["O", 0.5471, 0.9868, 0.8429], ["O", 0.4841, 0.2619, 0.5161], ["Nb", 0.0188, 0.584, 0.6694], ["O", 0.3313, 0.3803, 0.743], ["O", 0.2289, 0.9952, 0.9472], ["O", 0.6409, 0.9534, 0.7576], ["O", 0.2456, 0.2324, 0.9265], ["O", 0.659, 0.0565, 0.5257], ["O", 0.6839, 0.8173, 0.8941], ["Nb", 0.1028, 0.7721, 0.5774], ["Nb", 0.907, 0.1266, 0.8485], ["O", 0.8697, 0.1425, 0.6141], ["Ga", 0.348, 0.9045, 0.5351], ["O", 0.9255, 0.7382, 0.4598], ["O", 0.7146, 0.2273, 0.4572], ["Ga", 0.3477, 0.3133, 0.8449], ["O", 0.0645, 0.7232, 0.9561], ["O", 0.1245, 0.5901, 0.8567], ["O", 0.4318, 0.2638, 0.7986], ["Nb", 0.2732, 0.1896, 0.6523], ["O", 0.8798, 0.8656, 0.9862], ["Ga", 0.5499, 0.7552, 0.5877], ["O", 0.5309, 0.1851, 0.7354], ["O", 0.9293, 0.1583, 0.7075], ["Nb", 0.3425, 0.2507, 0.5501], ["O", 0.9057, 0.9419, 0.654], ["Ga", 0.7281, 0.4459, 0.6999], ["O", 0.0472, 0.5214, 0.4561], ["O", 0.1862, 0.2137, 0.7117], ["O", 0.5957, 0.6621, 0.5419], ["Nb", 0.063, 0.6735, 0.4819], ["O", 0.4394, 0.8727, 0.579], ["O", 0.375, 0.3732, 0.4283], ["Nb", 0.2736, 0.5373, 0.7355], ["O", 0.6893, 0.6929, 0.784], ["Nb", 0.1227, 0.7225, 0.8216], ["O", 0.8546, 0.923, 0.4264], ["Nb", 0.3772, 0.931, 0.8213], ["O", 0.4839, 0.983, 0.9218], ["Ga", 0.5757, 0.578, 0.7696], ["O", 0.4499, 0.6308, 0.7356], ["O", 0.876, 0.3788, 0.4277], ["Nb", 0.5926, 0.147, 0.4893], ["Nb", 0.5389, 0.0043, 0.7158], ["O", 0.6521, 0.4307, 0.752], ["Ga", 0.6639, 0.0399, 0.8075], ["O", 0.8783, 0.5147, 0.6905], ["O", 0.9605, 0.7348, 0.8005], ["O", 0.0299, 0.0469, 0.8763], ["O", 0.6803, 0.5145, 0.9645], ["O", 0.1883, 0.8306, 0.5321], ["Nb", 0.0145, 0.0384, 0.5966], ["O", 0.5803, 0.7409, 0.9648], ["O", 0.1163, 0.7984, 0.8806], ["Nb", 0.4368, 0.603, 0.8601], ["O", 0.1979, 0.2729, 0.5266], ["O", 0.2172, 0.6287, 0.782], ["Nb", 0.4955, 0.674, 0.6784], ["O", 0.0695, 0.7284, 0.6955], ["O", 0.4059, 0.0065, 0.7683], ["O", 0.4518, 0.2172, 0.8774], ["O", 0.4933, 0.1988, 0.9602], ["O", 0.3111, 0.065, 0.5219], ["O", 0.1829, 0.2893, 0.8528], ["Nb", 0.3418, 0.1944, 0.7478], ["Ga", 0.5946, 0.2857, 0.7769], ["O", 0.2249, 0.6606, 0.595], ["O", 0.7357, 0.2972, 0.6743], ["O", 0.3563, 0.4594, 0.8722], ["O", 0.3791, 0.3822, 0.9926], ["O", 0.3029, 0.0133, 0.8687], ["Ga", 0.1624, 0.9532, 0.8954], ["O", 0.3528, 0.1645, 0.6016], ["Ga", 0.1578, 0.1144, 0.4965], ["O", 0.9627, 0.6882, 0.6237], ["O", 0.1246, 0.4901, 0.6347], ["O", 0.4597, 0.6338, 0.6221], ["O", 0.1235, 0.503, 0.7147], ["O", 0.3127, 0.3526, 0.6535], ["Nb", 0.8135, 0.8077, 0.7808], ["O", 0.1379, 0.9099, 0.6107], ["O", 0.3445, 0.4151, 0.5774], ["O", 0.7159, 0.0097, 0.9553], ["O", 0.2074, 0.7265, 0.4536], ["Nb", 0.6885, 0.6503, 0.9268], ["O", 0.0869, 0.4616, 0.9173], ["O", 0.8668, 0.373, 0.9884], ["Nb", 0.0946, 0.3022, 0.9021], ["O", 0.3791, 0.8621, 0.9909], ["O", 0.5208, 0.0404, 0.4512], ["Ga", 0.8399, 0.8135, 0.6179], ["O", 0.0733, 0.9654, 0.7332], ["O", 0.7101, 0.1986, 0.8033], ["Ga", 0.9848, 0.8705, 0.6969], ["O", 0.7576, 0.0853, 0.8756], ["O", 0.3241, 0.5923, 0.6784], ["O", 0.8459, 0.6494, 0.9209], ["O", 0.3717, 0.8778, 0.4209], ["O", 0.9691, 0.1498, 0.7933], ["O", 0.2159, 0.1953, 0.4507], ["Nb", 0.1599, 0.6336, 0.9154], ["O", 0.0286, 0.6519, 0.5361]]}, "structure_after_r2scan": {"lattice_angstrom": [[10.88, 0.0, 0.0], [0.0, 10.88, 0.0], [0.0, 0.0, 32.89]], "sites_fractional": [["Si", 0.9794, 0.9966, 0.4173], ["Si", 0.2731, 0.262, 0.4141], ["Si", 0.9844, 0.4759, 0.4141], ["Si", 0.2625, 0.7774, 0.409], ["Si", 0.4796, 0.9736, 0.4081], ["Si", 0.7714, 0.2797, 0.414], ["Si", 0.4669, 0.4798, 0.4137], ["Si", 0.8005, 0.7797, 0.4252], ["Si", 0.1284, 0.3714, 0.3732], ["Si", 0.3785, 0.1269, 0.3702], ["Si", 0.1152, 0.8851, 0.3725], ["Si", 0.3696, 0.626, 0.3718], ["Si", 0.6226, 0.382, 0.3744], ["Si", 0.8766, 0.1343, 0.3735], ["Si", 0.6347, 0.8659, 0.3731], ["Si", 0.8763, 0.6301, 0.3761], ["Si", 0.002, 0.2515, 0.3308], ["Si", 0.2478, 0.0023, 0.3307], ["Si", 0.9998, 0.7505, 0.3317], ["Si", 0.2473, 0.4996, 0.3308], ["Si", 0.5047, 0.2527, 0.3308], ["Si", 0.7504, 0.0021, 0.3323], ["Si", 0.5028, 0.7494, 0.3314], ["Si", 0.7499, 0.5057, 0.3328], ["Si", 0.125, 0.125, 0.2894], ["Si", 0.375, 0.375, 0.2894], ["Si", 0.125, 0.625, 0.2894], ["Si", 0.375, 0.875, 0.2894], ["Si", 0.625, 0.125, 0.2894], ["Si", 0.875, 0.375, 0.2894], ["Si", 0.625, 0.625, 0.2894], ["Si", 0.875, 0.875, 0.2894], ["Si", 0.0, 0.0, 0.2481], ["Si", 0.25, 0.25, 0.2481], ["Si", 0.0, 0.5, 0.2481], ["Si", 0.25, 0.75, 0.2481], ["Si", 0.5, 0.0, 0.2481], ["Si", 0.75, 0.25, 0.2481], ["Si", 0.5, 0.5, 0.2481], ["Si", 0.75, 0.75, 0.2481], ["Si", 0.125, 0.375, 0.2067], ["Si", 0.375, 0.125, 0.2067], ["Si", 0.125, 0.875, 0.2067], ["Si", 0.375, 0.625, 0.2067], ["Si", 0.625, 0.375, 0.2067], ["Si", 0.875, 0.125, 0.2067], ["Si", 0.625, 0.875, 0.2067], ["Si", 0.875, 0.625, 0.2067], ["Si", 0.0, 0.25, 0.1654], ["Si", 0.25, 0.0, 0.1654], ["Si", 0.0, 0.75, 0.1654], ["Si", 0.25, 0.5, 0.1654], ["Si", 0.5, 0.25, 0.1654], ["Si", 0.75, 0.0, 0.1654], ["Si", 0.5, 0.75, 0.1654], ["Si", 0.75, 0.5, 0.1654], ["Si", 0.125, 0.125, 0.124], ["Si", 0.375, 0.375, 0.124], ["Si", 0.125, 0.625, 0.124], ["Si", 0.375, 0.875, 0.124], ["Si", 0.625, 0.125, 0.124], ["Si", 0.875, 0.375, 0.124], ["Si", 0.625, 0.625, 0.124], ["Si", 0.875, 0.875, 0.124], ["Si", 0.0034, 0.9999, 0.0811], ["Si", 0.2461, 0.246, 0.0823], ["Si", 0.9992, 0.5015, 0.0817], ["Si", 0.253, 0.7469, 0.0824], ["Si", 0.5001, 0.0024, 0.0827], ["Si", 0.7549, 0.2408, 0.0822], ["Si", 0.5053, 0.4963, 0.0838], ["Si", 0.7535, 0.7463, 0.0821], ["Si", 0.1221, 0.3726, 0.041], ["Si", 0.3644, 0.1153, 0.04], ["Si", 0.1247, 0.8677, 0.0402], ["Si", 0.3871, 0.6251, 0.0429], ["Si", 0.6241, 0.3628, 0.0433], ["Si", 0.8815, 0.1225, 0.0369], ["Si", 0.632, 0.8799, 0.0434], ["Si", 0.8742, 0.6214, 0.0372], ["Si", 0.9788, 0.2761, 0.9961], ["Si", 0.2708, 0.9578, 0.9966], ["Si", 0.9892, 0.7638, 0.9962], ["Si", 0.2756, 0.4806, 0.0066], ["Si", 0.4697, 0.2668, 0.0042], ["Si", 0.7792, 0.9683, 0.999], ["Si", 0.4967, 0.7702, 0.0032], ["Si", 0.7598, 0.4682, 0.0018], ["O", 0.6929, 0.7532, 0.4601], ["O", 0.9455, 0.2589, 0.8689], ["O", 0.5133, 0.5464, 0.4565], ["Nb", 0.0604, 0.0976, 0.7463], ["O", 0.8647, 0.7838, 0.7393], ["O", 0.1035, 0.1112, 0.6322], ["O", 0.4858, 0.819, 0.6895], ["O", 0.3552, 0.0709, 0.6914], ["Nb", 0.3848, 0.1277, 0.9224], ["O", 0.0337, 0.0649, 0.5448], ["O", 0.8027, 0.9058, 0.8149], ["O", 0.6435, 0.0252, 0.6766], ["Nb", 0.6425, 0.9711, 0.9051], ["O", 0.2066, 0.1292, 0.782], ["Nb", 0.2837, 0.4879, 0.6185], ["O", 0.0376, 0.0213, 0.4615], ["O", 0.5803, 0.5981, 0.8794], ["O", 0.2157, 0.5413, 0.9664], ["O", 0.8987, 0.8617, 0.5792], ["O", 0.4508, 0.5251, 0.8095], ["O", 0.3736, 0.7613, 0.8324], ["O", 0.6246, 0.5438, 0.6791], ["O", 0.4278, 0.7909, 0.494], ["O", 0.1899, 0.8799, 0.8066], ["O", 0.6508, 0.7479, 0.6241], ["Nb", 0.7945, 0.1124, 0.6696], ["O", 0.0288, 0.2408, 0.951], ["Nb", 0.5554, 0.6876, 0.4872], ["O", 0.3404, 0.6645, 0.9134], ["O", 0.5365, 0.9628, 0.8389], ["O", 0.4747, 0.2271, 0.5178], ["Nb", 0.0114, 0.5559, 0.6704], ["O", 0.3248, 0.3622, 0.7421], ["O", 0.2327, 0.9956, 0.9486], ["O", 0.6249, 0.9337, 0.7544], ["O", 0.2469, 0.2301, 0.9227], ["O", 0.6784, 0.0497, 0.5246], ["O", 0.6853, 0.8184, 0.8956], ["Nb", 0.0707, 0.7318, 0.5787], ["Nb", 0.9094, 0.1044, 0.8502], ["O", 0.855, 0.1115, 0.6171], ["Ga", 0.3189, 0.8704, 0.5323], ["O", 0.9278, 0.7436, 0.4575], ["O", 0.7129, 0.2282, 0.4568], ["Ga", 0.3577, 0.2928, 0.8461], ["O", 0.0694, 0.7293, 0.9554], ["O", 0.2155, 0.5859, 0.8556], ["O", 0.4291, 0.2444, 0.7977], ["Nb", 0.254, 0.1641, 0.6522], ["O", 0.8829, 0.8666, 0.9846], ["Ga", 0.5278, 0.7288, 0.5854], ["O", 0.5155, 0.1659, 0.7318], ["O", 0.9154, 0.1215, 0.7104], ["Nb", 0.3293, 0.2143, 0.5495], ["O", 0.8749, 0.9053, 0.6611], ["Ga", 0.7193, 0.42, 0.7007], ["O", 0.0482, 0.5253, 0.4569], ["O", 0.1704, 0.1933, 0.7108], ["O", 0.5926, 0.65, 0.54], ["Nb", 0.0597, 0.6806, 0.483], ["O", 0.4116, 0.8409, 0.5767], ["O", 0.3726, 0.3703, 0.4278], ["Nb", 0.2747, 0.5217, 0.7332], ["O", 0.6973, 0.6486, 0.7889], ["Nb", 0.1594, 0.7188, 0.8214], ["O", 0.8476, 0.9223, 0.4233], ["Nb", 0.3663, 0.9286, 0.8223], ["O", 0.4794, 0.9737, 0.9215], ["Ga", 0.5674, 0.5536, 0.7722], ["O", 0.4563, 0.605, 0.7323], ["O", 0.8766, 0.3794, 0.428], ["Nb", 0.6011, 0.1356, 0.4893], ["Nb", 0.5188, 0.978, 0.7144], ["O", 0.6414, 0.4065, 0.7523], ["Ga", 0.6642, 0.0053, 0.805], ["O", 0.8693, 0.4926, 0.6927], ["O", 0.9841, 0.6959, 0.8129], ["O", 0.0217, 0.0212, 0.8809], ["O", 0.6785, 0.5065, 0.9622], ["O", 0.1633, 0.7888, 0.5281], ["Nb", 0.9938, 0.0113, 0.5934], ["O", 0.5818, 0.736, 0.9646], ["O", 0.1381, 0.7833, 0.8818], ["Nb", 0.414, 0.5818, 0.8636], ["O", 0.1817, 0.2476, 0.5284], ["O", 0.219, 0.6314, 0.7743], ["Nb", 0.4937, 0.6479, 0.6743], ["O", 0.0664, 0.7071, 0.6899], ["O", 0.3929, 0.9897, 0.7667], ["O", 0.4564, 0.1879, 0.8771], ["O", 0.4962, 0.199, 0.9602], ["O", 0.2864, 0.0363, 0.5226], ["O", 0.1904, 0.2918, 0.8509], ["Nb", 0.3312, 0.1786, 0.7461], ["Ga", 0.5885, 0.2546, 0.774], ["O", 0.2008, 0.6283, 0.5931], ["O", 0.7317, 0.2692, 0.677], ["O", 0.3897, 0.4247, 0.8798], ["O", 0.3766, 0.3784, 0.992], ["O", 0.2918, 0.007, 0.8685], ["Ga", 0.1621, 0.9409, 0.8992], ["O", 0.34, 0.1402, 0.6017], ["Ga", 0.1448, 0.1038, 0.4943], ["O", 0.9422, 0.6622, 0.623], ["O", 0.1096, 0.4638, 0.6348], ["O", 0.4447, 0.6024, 0.6183], ["O", 0.1206, 0.4863, 0.7146], ["O", 0.2954, 0.3294, 0.6519], ["Nb", 0.8321, 0.7528, 0.7918], ["O", 0.1181, 0.8827, 0.6033], ["O", 0.329, 0.3853, 0.5761], ["O", 0.7161, 0.0112, 0.9557], ["O", 0.2004, 0.7286, 0.4511], ["Nb", 0.6812, 0.6429, 0.9249], ["O", 0.0838, 0.4705, 0.9068], ["O", 0.8681, 0.3742, 0.9872], ["Nb", 0.0966, 0.3051, 0.8992], ["O", 0.3798, 0.8571, 0.9901], ["O", 0.5281, 0.0273, 0.4521], ["Ga", 0.8141, 0.7871, 0.6223], ["O", 0.0784, 0.9411, 0.7294], ["O", 0.7066, 0.164, 0.7969], ["Ga", 0.9738, 0.841, 0.7005], ["O", 0.7501, 0.0729, 0.8713], ["O", 0.3205, 0.5711, 0.6764], ["O", 0.8384, 0.6447, 0.9173], ["O", 0.3696, 0.8777, 0.4198], ["O", 0.9642, 0.1051, 0.7955], ["O", 0.2207, 0.1883, 0.4517], ["Nb", 0.1728, 0.6286, 0.9187], ["O", 0.9914, 0.6428, 0.5353]]}, "definitions": "The barrier for holes is the channel's valence edge less the insulator's, and that for electrons is the insulator's conduction edge less the channel's. By our own rule, the glass's valence edge passes over one filled level for every 20 anions, which in oxides usually puts it 0.2 to 0.7 eV under the highest, and with nitrogen can put it further. Its conduction edge passes over up to as many empty levels that are spread over fewer than ten atoms.", "run_times": ["r²SCAN and HSE06 on the channel's crystal in our DFT code (8 atoms): 26 s on 16 vCPUs (Intel Xeon).", "melt, quench and vibrations of the glass with PET-MAD, 6 runs (96 atoms): 2,056 to 3,158 s each on 4 vCPUs (AMD EPYC).", "r²SCAN relaxation of the glass in our DFT code, 6 runs (96 atoms): 209 to 588 s each on 16 vCPUs (AMD EPYC, Intel Xeon).", "levels of the glass in our DFT code, once with HSE06 and twice with dielectric-dependent PBE0, 6 runs (96 atoms): 271 to 577 s each on 16 vCPUs (AMD EPYC, Intel Xeon).", "melt and quench of the insulator on the channel with PET-MAD, 10 runs (219 atoms): 1,063 to 1,536 s each on 16 vCPUs (AMD EPYC).", "r²SCAN relaxation of the stack in our DFT code, 10 runs (219 atoms): 153 to 436 s each on 16 vCPUs (AMD EPYC, Intel Xeon)."]}